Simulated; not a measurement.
{"formula": "RhSi3P2", "space_group": "P1", "property": "electronic permittivity and Born charges", "method": {"name": "HSE06 perturbation theory, with the ions held, on the structure from r²SCAN", "program": "dft", "known_error": "In our tests of HSE06 on 19 crystals without moments, the electronic permittivity was typically 2% from the measured one, and at worst 35% too low."}, "notes": ["The structure's stability wasn't tested in HSE06."], "caution": "Some of these results are doubtful; see the notes after them.", "structure": {"cell": {"a": 5.125, "b": 5.528, "c": 7.534, "alpha": 95.21, "beta": 93.19, "gamma": 109.65}, "sites": [["Rh", "1a", 0, 0, 0], ["Rh", "1a", 0.1243, 0.2476, 0.3936], ["Si", "1a", 0.1931, 0.7245, 0.8249], ["Si", "1a", 0.3357, 0.997, 0.2256], ["Si", "1a", 0.4802, 0.2779, 0.6365], ["Si", "1a", 0.6973, 0.6106, 0.083], ["Si", "1a", 0.778, 0.2464, 0.1697], ["Si", "1a", 0.8144, 0.8725, 0.4949], ["P", "1a", 0.3173, 0.3875, 0.8951], ["P", "1a", 0.4303, 0.6513, 0.3089], ["P", "1a", 0.6288, 0.9687, 0.7512], ["P", "1a", 0.9189, 0.523, 0.5692]], "relaxed_in": "r²SCAN", "starting_structure": "a calculated one from the Alexandria database"}, "values": {"electronic_permittivity": null, "refractive_index": null, "principal_refractive_indices": null, "birefringence": null, "reflectance_below_the_gap": null, "electronic_polarisability_Å3_per_formula_unit": null, "electronic_permittivity_tensor": null, "born_charges_e": null}, "ground_state": {"method": "r²SCAN", "program": "dft", "energy_above_hull_meV_per_atom": 75, "magnetic_order": "none"}, "notes_on_the_results": {"notes": ["Those differ slightly, which adds to the error of any difference between the runs, and can by itself fail a check.", "The numbers that follow are only as calculated, and are too unsure to count as results. The response to a field didn't converge with the k-points of our usual mesh, and no finer one was run.", "Electronic permittivity ε∞, with the ions held: principal values of 13.36, 14.10 and 14.77, with a mean of 14.08. Well below the gap and above the vibrations, the mean gives a refractive index of 3.752, and the birefringence is 0.188.", "Born charges in e, as means over directions, with their range over an element's sites: Rh −3.66 to −3.54, Si +1.42 to +2.14, P −1.22 to −0.87.", "Where the gap without exact exchange is narrow or closed, as it is here, HSE06's electronic permittivity can be far off.", "The remaining notes are on the crystal's structure and ground state.", "At its size, the gap in r²SCAN is typically 20 to 40% too narrow, by our tests, and can be under half the real one."]}, "run_times": {"this_property": ["HSE06 single point (12 atoms, 48 k-points): 39 s on 16 vCPUs (Intel Xeon).", "HSE06 DFPT permittivity and Born charges with their ground state (12 atoms, 48 k-points): 22 min on 16 vCPUs (Intel Xeon).", "r²SCAN DFPT permittivity and Born charges with their ground state (12 atoms, 48 k-points): 55 s on 16 vCPUs (Intel Xeon).", "r²SCAN DFPT permittivity and Born charges with their ground state (12 atoms, 120 k-points, 432-point k-mesh for the density and further k-points of its own for the field's response): 4.7 min on 16 vCPUs (Intel Xeon).", "Together these used 7.5 vCPU-hours."]}}